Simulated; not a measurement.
{"formula": "CePS", "space_group": "Pnma", "property": "relaxed structure and formation energy", "method": {"name": "r²SCAN", "program": "dft", "known_error": "On compounds other than oxides and halides in our tests, it missed measured formation enthalpies by 0.06 eV per atom and volumes by 1.6% on average."}, "notes": ["The hull is built from a list of measured and predicted phases of these elements, in the same method. Most of those were relaxed by a learned potential and then loosely by DFT, which in a few left the potential's cell as it was.", "A label such as Ce1 counts that element's sites, in the structure's order.", "The formation energy is relative to fcc Ce, black P (measured enthalpies usually start from red P or else from white P, which lies higher) and orthorhombic S₈.", "r²SCAN leaves the 4f electron of trivalent Ce at the Fermi level, which can make an insulator a metal. A partly filled 4f shell has several states in r²SCAN, and a calculation can end in one that is up to 0.1 eV per atom above the lowest.", "r²SCAN can give a metal moments that are too large, or that the real one lacks, and can choose the wrong order.", "The moment on Ce is the spin alone, without the orbital moment, which opposes the spin and is usually larger."], "caution": "Some of these results are doubtful; see the notes after them.", "structure": {"cell": {"a": 5.634, "b": 5.562, "c": 17.093}, "sites": [["Ce", "4c", 0.016, 0.25, 0.1372], ["Ce", "4c", 0.4821, 0.25, 0.8515], ["P", "8d", 0.1922, 0.0471, 0.5027], ["S", "4c", 0.0133, 0.25, 0.3118], ["S", "4c", 0.4865, 0.25, 0.6805]], "relaxed_in": "r²SCAN", "before_relaxation": {"source": "a calculated one from the Materials Project", "space_group": "Pnma", "cell": {"a": 5.659, "b": 5.555, "c": 17.069}, "sites": [["Ce", "4c", 0.0119, 0.25, 0.1371], ["Ce", "4c", 0.4875, 0.25, 0.8507], ["P", "8d", 0.1909, 0.0473, 0.5027], ["S", "4c", 0.0077, 0.25, 0.3112], ["S", "4c", 0.4915, 0.25, 0.6799]]}}, "values": {"formation_energy_eV_per_atom": -1.833, "energy_above_hull_meV_per_atom": 0, "cohesive_energy_eV_per_atom": 5.27, "band_gap_eV": 0.0, "states_at_fermi_level_per_eV_per_atom": 0.17, "unenhanced_sommerfeld_coefficient_mJ_per_K2_per_mol_of_atoms": 0.39, "density_g_per_cm3": 5.04, "volume_Å3_per_atom": 22.32, "magnetic_order": "ferromagnetic", "kind_of_order_is_decided_in_this_method": false, "net_moment_μB_per_formula_unit": 1.0, "dimensions_of_bonding": 3, "is_polar": false, "nearest_neighbours_Å": {"P–P": 2.23, "Ce–S": 2.85}, "neighbours": {"Ce1": "5 S at 2.88 to 2.98 Å and 4 P (2 at 3.21 and 2 at 3.27 Å)", "Ce2": "5 S at 2.85 to 2.92 Å and 4 P (2 at 2.98 and 2 at 3.22 Å)", "P": "2 P at 2.23 and 2.26 Å (104° apart) and 4 Ce at 2.98 to 3.27 Å", "S1": "5 Ce at 2.86 to 2.98 Å", "S2": "5 Ce at 2.85 to 2.92 Å"}, "shortest_distances_of_other_pairs_Å": {"Ce–Ce": 3.96}, "lowest_mixture_of_other_formulas": [{"formula": "Ce2S3", "space_group": "Pnma", "share_of_atoms": 0.556, "formation_energy_eV_per_atom": -2.422, "structure_is_from": "the Materials Project"}, {"formula": "CeP2", "space_group": "Cc", "share_of_atoms": 0.222, "formation_energy_eV_per_atom": -1.211, "structure_is_from": "the Materials Project"}, {"formula": "CeP5", "space_group": "P2_1/m", "share_of_atoms": 0.222, "formation_energy_eV_per_atom": -0.652, "structure_is_from": "the Materials Project"}], "energy_above_that_mixture_meV_per_atom": -74}, "notes_on_the_results": {"notes": ["DFT reaches this structure both by itself and after a learned potential has taken the relaxation's first steps. No distortion of lower symmetry was looked for, except any that an order of spins or orbitals brings, so the crystal may be unstable against one.", "The states at the Fermi level are averaged over about 0.1 eV. Its bands overlap so little that this average may be what gives it most of them, so they and the Sommerfeld coefficient are only rough.", "Through its 4 P and 5 S, each Ce shares faces with 4 Ce, edges with 8 Ce, and corners with 4 Ce.", "Learned potentials relaxed some other structures of this formula and put them higher, and DFT didn't calculate them. The nearest is in space group P4/nmm, and is estimated to lie about 85 meV per atom higher.", "The relaxed crystal is itself among the listed phases, one from the Materials Project, and the Materials Project or the COD lists a sample in its space group.", "The magnetic order is undecided, since the lowest states are too close to rank with confidence.", "It has no gap, as the valence and conduction bands overlap, by at least 0.12 eV.", "Its bands, in r²SCAN, touch or overlap only slightly, and that functional can close a real gap."]}, "run_times": {"relaxation_and_ground_state": ["The learned potential PET-MAD, first guess at the structure, which DFT may not use (24 atoms): 17 s on 4 vCPUs (AMD EPYC).", "r²SCAN single point, 2 runs (24 atoms, 18 k-points, spin-polarised): 2.9 to 14 min each on 4 vCPUs (AMD EPYC).", "r²SCAN single point, 56 runs: from 57 s (24 atoms, 100 k-points, light settings) to 42 min (48 atoms, 48 k-points, spin-polarised, light settings) on 16 vCPUs (AMD EPYC), summing to 15 h.", "r²SCAN single point, 6 runs (spin-polarised): from 17 min to 41 min (both of those: 48 atoms, 48 k-points, light settings) on 32 vCPUs (AMD EPYC), summing to 3.0 h.", "r²SCAN relaxation, 5 runs (24 atoms, spin-polarised): from 2.6 min (32 k-points, 4 steps) to 29 min (100 k-points, 13 steps) on 16 vCPUs (AMD EPYC), summing to 55 min.", "r²SCAN relaxation, 2 runs (24 atoms, 168 k-points, spin-polarised): 24 min (4 steps) and 32 min (6 steps) on 32 vCPUs (AMD EPYC).", "r²SCAN single point, with its SCF unconverged, 10 runs (spin-polarised, light settings): from 5.7 min (24 atoms, 100 k-points) to 15 min (48 atoms, 48 k-points) on 16 vCPUs (AMD EPYC), summing to 1.9 h.", "r²SCAN relaxation, with its SCF unconverged (24 atoms, 168 k-points, spin-polarised): 18 min on 16 vCPUs (AMD EPYC).", "r²SCAN single point with band energies, 6 runs (24 atoms, 168 k-points, spin-polarised): from 2.9 min (bands at 27 k-points) to 4.3 min (bands at 118 k-points) on 16 vCPUs (AMD EPYC), summing to 21 min.", "Together these used 415 vCPU-hours."]}}